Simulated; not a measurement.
{"series": "The residual resistivity of metals with Hf on sites of the host, about 3 for each 100 of all the crystal's sites", "what_changes": "the host", "about": "These values are gathered from the members' own records, and the series may have further members that aren't given here. A pair of members is compared in the methods that have both. The methods disagree on it if two put it in opposite orders, each by more than any stated margin, and it's otherwise too close to tell if one is within that margin. Signs are counted likewise. A percentage is null where the mean size is within the margin. Agreement between methods doesn't show that they're right.", "quantities": [{"quantity": "the residual resistivity, in µΩ·cm", "methods_and_checks": ["The Kubo–Greenwood formula on plane-wave DFT in VASP, with our own extrapolation from an added scattering rate η to none, in three random supercells of about 200 sites, with their atoms at rest after relaxations by a learned potential and then PBEsol. The cells' scatter leaves a value unsure by several per cent or more, in all the methods alike, so close members' order is unsure. We didn't calculate whether a crystal would hold so much disorder. We compared about 680 of our results with about 3 defects for each 100 sites, in PBEsol, with the dilute limit by another method and program, which they needn't match exactly. In hosts with ample carriers, about 530 defects with no spin gave a median of 0.99 times that limit, with four fifths between 0.78 and 1.22 times, and all between 0.3 and 2.5. Another 70 weak scatterers, whose limit is under 5 µΩ·cm, gave 0.8 to 2.3 times, and 34 that were run with spin 0.2 to 1.9. In semimetals and other hosts with few carriers, 46 gave 0.1 to 3.3 times. That leaves out the cases that we call unresolved and ten whose guests lay in another place, and no larger amount was compared. The functionals share these errors, so their spread is no bound on them. This method narrowly passed its lab check on crystals. r²SCAN (or PBEsol, for three with moments) was off by a factor of 1.32 on average, where our limit for passing is 1.35, against the measured residual resistivities of 21 crystals with 2 to 26% of vacancies or solutes. It gave 0.6 to 1.3 times the measured value, but 3.5 times for one nitride whose perfect crystal is unstable. It put in the right order all ten pairs that differ only in amount, and whose measured values differ by over 20%. None had interstitials or exchanged atoms, and none was of NiAl, TiN, Ru, Mo, Rh or Ir."], "members": [{"member": "Cu (fcc), with 2.9 for each 100 of all its sites", "r²SCAN": 25.1, "PBEsol": 25.7, "LDA": 26.0}, {"member": "Al (fcc), with 2.9 for each 100 of all its sites", "r²SCAN": 13.4, "PBEsol": 13.1, "LDA": 13.1}, {"member": "Ir (fcc), with 2.9 for each 100 of all its sites", "note": "Spin–orbit coupling, which these values lack, raised the resistivity of a lone defect of their sort by 20% in our other runs.", "r²SCAN": 9.7, "PBEsol": 9.1, "LDA": 9.3}, {"member": "Mo (bcc), with 3.0 for each 100 of all its sites", "r²SCAN": 4.3, "PBEsol": 4.0, "LDA": 3.8}, {"member": "Rh (fcc), with 2.9 for each 100 of all its sites", "r²SCAN": 8.5, "PBEsol": 8.5, "LDA": 8.5}, {"member": "Ru (hcp), with 3.1 for each 100 of all its sites", "r²SCAN": 13.3, "PBEsol": 13.2, "LDA": 13.1}, {"member": "Ta (bcc), with 3.0 for each 100 of all its sites", "r²SCAN": 3.0, "PBEsol": 2.9, "LDA": 2.7}, {"member": "W (bcc), with 3.0 for each 100 of all its sites", "note": "In r²SCAN, PBEsol and LDA a higher range of η moves the value by over 20%. Spin–orbit coupling, which these values lack, raised the resistivity of a lone defect of their sort by 37% in our other runs.", "r²SCAN": 4.2, "PBEsol": 3.9, "LDA": 3.8}], "agreement": {"margin": 2.0, "all methods": {"on_each_member's_sign": {"agree": 8, "disagree": 0}, "on_each_pair's_order": {"agree": 23, "disagree": 0, "too_close_to_tell": 5}}, "PBEsol against r²SCAN": {"on_each_member's_sign": {"agree": 8, "disagree": 0}, "on_each_pair's_order": {"agree": 23, "disagree": 0, "too_close_to_tell": 5}, "mean_difference": -0.138, "mean_absolute_difference_as_percent_of_the_mean_size": 2.8, "mean_absolute_difference_in_changes_between_members_as_percent_of_their_mean_size": 4.7}, "LDA against r²SCAN": {"on_each_member's_sign": {"agree": 8, "disagree": 0}, "on_each_pair's_order": {"agree": 23, "disagree": 0, "too_close_to_tell": 5}, "mean_difference": -0.15, "mean_absolute_difference_as_percent_of_the_mean_size": 3.7, "mean_absolute_difference_in_changes_between_members_as_percent_of_their_mean_size": 5.4}}}]}